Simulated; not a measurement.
{"formula": "CaBi6O4(AsO4)4", "space_group": "P-1", "property": "electric field gradients and quadrupole couplings", "method": {"name": "r²SCAN", "program": "dft", "known_error": "In our tests on 74 crystals, 83 quadrupole couplings of various elements lay typically 10% from the measured ones, and within 25% four times in five, though small ones can be far off."}, "notes": ["The gradients are for atoms at rest. Vzz is the tensor's principal value of largest size. A coupling is the size of eQVzz/h, for the isotope's tabulated quadrupole moment Q (Stone, IAEA, INDC(NDS)-0833, 2021, and for Bi arXiv:2503.19488). A site's number counts its element's sites in the structure's order. The gradients are calculated with harder PAW data than usual, which can change the gradients at elements other than Bi by about a tenth.", "Spin–orbit coupling is left out, which can move the gradients at and beside Bi. In our tests it moved some heavy elements' by next to nothing, and Bi's in Bi₂Se₃ by over half.", "The remaining notes are on the crystal's structure and ground state.", "With spin–orbit coupling a gap in r²SCAN is usually too narrow, so it needn't be nearer the real one than the gap without."], "caution": "The crystal's structure or ground state is in some doubt; see the notes after the results.", "structure": {"cell": {"a": 7.041, "b": 7.802, "c": 9.405, "alpha": 106.42, "beta": 94.59, "gamma": 112.38}, "sites": [["Ca", "1a", 0, 0, 0], ["Bi", "2i", 0.1939, 0.7103, 0.6722], ["Bi", "2i", 0.3428, 0.131, 0.5168], ["Bi", "2i", 0.4308, 0.7921, 0.0769], ["As", "2i", 0.0522, 0.2696, 0.763], ["As", "2i", 0.34, 0.3892, 0.2536], ["O", "2i", 0.0659, 0.8077, 0.4224], ["O", "2i", 0.1058, 0.2267, 0.2669], ["O", "2i", 0.1141, 0.831, 0.1335], ["O", "2i", 0.1565, 0.5185, 0.8346], ["O", "2i", 0.2396, 0.1817, 0.7572], ["O", "2i", 0.3295, 0.9084, 0.8966], ["O", "2i", 0.3401, 0.2985, 0.0675], ["O", "2i", 0.3524, 0.6192, 0.3065], ["O", "2i", 0.4504, 0.9711, 0.6335], ["O", "2i", 0.4601, 0.6123, 0.6351]], "relaxed_in": "r²SCAN", "starting_structure": "a guess, made by putting other elements into another crystal's structure, and relaxing or resizing it with learned potentials"}, "values": {"sites": {"Ca": {"Vzz_1e21_V_per_m2": 3.66, "asymmetry": 0.6, "isotope": "43Ca", "quadrupole_coupling_size_MHz": 3.61, "highest_NQR_line_MHz": 0.745}, "Bi1": {"Vzz_1e21_V_per_m2": -60.9, "asymmetry": 0.4, "Vzz_axis": "at 14° to its shortest bond (to O)", "isotope": "209Bi", "quadrupole_coupling_size_MHz": 621, "highest_NQR_line_MHz": 102}, "Bi2": {"Vzz_1e21_V_per_m2": -48.0, "asymmetry": 0.25, "Vzz_axis": "towards a neighbouring O", "isotope": "209Bi", "quadrupole_coupling_size_MHz": 490, "highest_NQR_line_MHz": 81.2}, "Bi3": {"Vzz_1e21_V_per_m2": -35.7, "asymmetry": 0.21, "Vzz_axis": "at 20° to its shortest bond (to O)", "isotope": "209Bi", "quadrupole_coupling_size_MHz": 364, "highest_NQR_line_MHz": 60.5}, "As1": {"Vzz_1e21_V_per_m2": 2.37, "asymmetry": 0.16, "isotope": "75As", "quadrupole_coupling_size_MHz": 17.8, "highest_NQR_line_MHz": 8.94}, "As2": {"Vzz_1e21_V_per_m2": -2.84, "asymmetry": 0.64, "isotope": "75As", "quadrupole_coupling_size_MHz": 21.4, "highest_NQR_line_MHz": 11.4}, "O1": {"Vzz_1e21_V_per_m2": 11.9, "asymmetry": 0.5, "isotope": "17O", "quadrupole_coupling_size_MHz": 7.38, "highest_NQR_line_MHz": 2.12}, "O2": {"Vzz_1e21_V_per_m2": 12.0, "asymmetry": 0.13, "isotope": "17O", "quadrupole_coupling_size_MHz": 7.44, "highest_NQR_line_MHz": 2.23}, "O3": {"Vzz_1e21_V_per_m2": 12.9, "asymmetry": 0.24, "isotope": "17O", "quadrupole_coupling_size_MHz": 8.0, "highest_NQR_line_MHz": 2.37}, "O4": {"Vzz_1e21_V_per_m2": 12.5, "asymmetry": 0.48, "isotope": "17O", "quadrupole_coupling_size_MHz": 7.72, "highest_NQR_line_MHz": 2.22}, "O5": {"Vzz_1e21_V_per_m2": 12.0, "asymmetry": 0.32, "isotope": "17O", "quadrupole_coupling_size_MHz": 7.42, "highest_NQR_line_MHz": 2.18}, "O6": {"Vzz_1e21_V_per_m2": -6.02, "asymmetry": 0.65, "isotope": "17O", "quadrupole_coupling_size_MHz": 3.73, "highest_NQR_line_MHz": 1.05}, "O7": {"Vzz_1e21_V_per_m2": 12.0, "asymmetry": 0.15, "isotope": "17O", "quadrupole_coupling_size_MHz": 7.44, "highest_NQR_line_MHz": 2.22}, "O8": {"Vzz_1e21_V_per_m2": 12.1, "asymmetry": 0.3, "isotope": "17O", "quadrupole_coupling_size_MHz": 7.52, "highest_NQR_line_MHz": 2.22}, "O9": {"Vzz_1e21_V_per_m2": -3.63, "asymmetry": 0.61, "isotope": "17O", "quadrupole_coupling_size_MHz": 2.25, "highest_NQR_line_MHz": 0.634}, "O10": {"Vzz_1e21_V_per_m2": 12.7, "asymmetry": 0.11, "isotope": "17O", "quadrupole_coupling_size_MHz": 7.87, "highest_NQR_line_MHz": 2.35}}}, "ground_state": {"method": "r²SCAN", "program": "dft", "energy_above_hull_meV_per_atom": 0, "magnetic_order": "none"}, "notes_on_the_results": {"notes": ["By Löwdin's projections, Bi1's p orbital along the axis of Vzz holds 0.64 electrons, and the two across it 0.49 each on average; Bi2's p orbital along the axis of Vzz holds 0.61 electrons, and the two across it 0.49 each on average; Bi3's p orbital along the axis of Vzz holds 0.54 electrons, and the two across it 0.48 each on average. These counts move charge from anions to cations, so they compare only between sites with like neighbours, and to about 0.03 electron. In our tests an imbalance of under 0.2 electron followed the gradient poorly.", "The remaining notes are on the crystal's structure and ground state.", "The ground state's band edges weren't searched for again with spin–orbit coupling, so its gap with that may be too wide.", "Without spin–orbit coupling, a wide gap in r²SCAN of an oxide of Bi is typically within about 10% of the measured edge of absorption."]}, "run_times": {"this_property": ["r²SCAN single point with electric field gradients (31 atoms, 100 k-points, 800 eV cutoff): 70 s on 16 vCPUs (AMD EPYC).", "r²SCAN single point (31 atoms, 100 k-points): 38 s on 16 vCPUs (AMD EPYC).", "Together these used 29 vCPU-minutes."]}}